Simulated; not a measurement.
{"formula": "HfSnMoO6", "space_group": "P4_2nm", "property": "Bader charges", "method": {"name": "r²SCAN, with Bader's analysis of the density", "program": "our DFT code", "known_error": "In our tests on over 100 crystals, our DFT code's and VASP's mean charges of an element differed by 0.01 e in the median, and by about 0.3 e at most, in perchlorates, where our DFT code's match a calculation with all the electrons."}, "notes": ["A Bader charge is not an oxidation state: in a salt it's usually smaller, and in an alloy it also counts how the atoms share the space.", "Our own script averages the atoms' charges, and gives any maximum of the density on a bond between two like atoms of a non-metal or metalloid to those atoms.", "The values leave out spin–orbit coupling.", "The remaining notes are on the crystal's structure and ground state.", "r²SCAN can choose the wrong magnetic order, or give one to a crystal that really has none."], "caution": "The crystal's structure or ground state is in some doubt; see the notes after the results.", "structure": {"cell": {"a": 4.765, "c": 9.585}, "sites": [["Hf", "2a", 0, 0, 0], ["Sn", "2a", 0, 0, 0.3367], ["Mo", "2a", 0, 0, 0.6702], ["O", "4c", 0.1929, 0.1929, 0.5058], ["O", "4c", 0.1963, 0.1963, 0.8353], ["O", "4c", 0.2019, 0.2019, 0.1706]], "relaxed_in": "r²SCAN", "starting_structure": "a calculated one from the Alexandria database"}, "values": {"mean_charges_e": {"Hf": 2.75, "Sn": 2.58, "Mo": 2.36, "O": -1.28}, "mean_basin_volumes_Å3": {"Hf": 10.0, "Sn": 10.0, "Mo": 10.7, "O": 13.0}}, "ground_state": {"method": "r²SCAN", "program": "our DFT code", "energy_above_hull_meV_per_atom": 97, "magnetic_order": "antiferromagnetic"}, "notes_on_the_results": {"notes": ["The remaining notes are on the crystal's structure and ground state.", "Without a U, the gap in r²SCAN of a compound with moments on an open d shell can be several times too narrow."]}, "run_times": {"this_property": ["Our DFT code, r²SCAN single point with Bader charges (36 atoms, 100 k-points, spin-polarised): 44 s on 16 vCPUs (AMD EPYC)."]}}